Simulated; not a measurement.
{"formula": "Ba4RhO6", "space_group": "R-3c", "property": "electric field gradients and quadrupole couplings", "method": {"name": "r²SCAN", "program": "dft", "known_error": "In our tests on 74 crystals, none a known magnet or with a U, 83 quadrupole couplings lay typically 10% from the measured ones, but small ones can be far off, and in four salts with nearly degenerate d orbitals Fe's Mössbauer splittings were mostly 1.6 to 3 times too large."}, "notes": ["The gradients are for atoms at rest. Vzz is the tensor's principal value of largest size. A coupling is the size of eQVzz/h, for the isotope's tabulated quadrupole moment Q (Stone, IAEA, INDC(NDS)-0833, 2021). A site's number counts its element's sites in the structure's order.", "The remaining notes are on the crystal's structure and ground state.", "r²SCAN can choose the wrong magnetic order, or give one to a crystal that really has none."], "caution": "The crystal's structure or ground state is in some doubt; see the notes after the results.", "structure": {"cell": {"a": 10.223, "c": 12.652}, "sites": [["Ba", "6a", 0, 0, 0.25], ["Ba", "18e", 0.3691, 0, 0.25], ["Rh", "6b", 0, 0, 0], ["O", "36f", 0.0219, 0.176, 0.4064]], "relaxed_in": "r²SCAN", "starting_structure": "a calculated one from the Alexandria database"}, "values": {"sites": {"Ba1": {"Vzz_1e21_V_per_m2": -42.7, "asymmetry": 0.01, "isotope": "137Ba", "quadrupole_coupling_size_MHz": 244, "highest_NQR_line_MHz": 122}, "Ba2": {"Vzz_1e21_V_per_m2": -20.0, "asymmetry": 0.23, "isotope": "137Ba", "quadrupole_coupling_size_MHz": 114, "highest_NQR_line_MHz": 57.6}, "Rh": {"Vzz_1e21_V_per_m2": -16.4, "asymmetry": 0.27}, "O": {"Vzz_1e21_V_per_m2": 10.4, "asymmetry": 0.16, "Vzz_axis": "towards a neighbouring Rh", "isotope": "17O", "quadrupole_coupling_size_MHz": 6.46, "highest_NQR_line_MHz": 1.93}}}, "ground_state": {"method": "r²SCAN", "program": "dft", "energy_above_hull_meV_per_atom": 0, "magnetic_order": "antiferromagnetic"}, "notes_on_the_results": {"notes": ["By Löwdin's projections, O's p orbital along the axis of Vzz holds 1.49 electrons, and the two across it 1.73 each on average. These counts move charge from anions to cations, so they compare only between sites with like neighbours, and to about 0.03 electron. In our tests such counts followed large changes of a gradient, but not always those of about 10%.", "The gradients are those of the magnetic state, whose order, uneven filling of the orbitals or slight distortion can give a site a gradient or an asymmetry that the structure's symmetry forbids. Where it makes a site's atoms differ, the largest is given. Vzz runs from +8.9 to +10.4 at O and from −20.0 to −18.3 at Ba2. An NQR line leaves out the hyperfine field of that order, which would split it.", "The remaining notes are on the crystal's structure and ground state.", "A distortion to a lower symmetry strains the crystal by up to 0.5% and shifts atoms by up to 0.05 Å, which is averaged out in the structure that is given.", "Without a U, the gap in r²SCAN of a compound with moments on an open d shell can be several times too narrow.", "The ground state leaves out spin–orbit coupling, which is strong on Rh, and can change or remove the moments, and with them the order and any gap."]}, "run_times": {"this_property": ["r²SCAN single point with electric field gradients (44 atoms, 54 k-points, spin-polarised): 2.3 min on 16 vCPUs (AMD EPYC).", "r²SCAN single point (44 atoms, 54 k-points, spin-polarised): 2.4 min on 16 vCPUs (AMD EPYC).", "Together these used 75 vCPU-minutes."]}}